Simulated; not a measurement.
{"material": "amorphous Hf₅₂Al₃₈Lu₁₀ oxide", "family": "amorphous high-κ oxides", "design": {"base": "Hf", "second": "Al", "second_percent": 38, "third": "Lu", "third_percent": 10, "fourth": null, "fourth_percent": 0, "nitrogen": 0}, "nominal_atomic_percent": {"Al": 13.77, "Hf": 18.84, "Lu": 3.62, "O": 63.77}, "method": "One cell of this glass, which learned potentials quenched from the melt and DFT then relaxed. One cell's values scatter about the glass's. Springs kept the hot anions from pairing. So fast a quench leaves more disorder than a real glass has, and the composition may really crystallise or unmix. VASP then calculated the cells in r²SCAN+rVV10 at one k-point, without spin. A cell counts as relaxed if no force is over 0.15 eV/Å. A learned potential proposes how the ions follow a strain or a field, and directions in which it slides are pinned. That can leave one cell's modulus a fifth too high. The moduli are Voigt's averages, an upper bound. Neighbours are counted within 1.32 times the cation's usual distance to its three nearest anions, and their means are over the cations. The mean bond length averages each kind of bond's median. The formation energy is from the elements' crystals and molecules, whose runs had their own cutoff and k-meshes, with no correction. The electrons' responses are plain r²SCAN's. The spectrum is of independent electrons on a finer mesh, with the empty bands raised by HSE06's shift. Tauc's line is fitted where α is 30,000 to 200,000 per cm, and no gap is given where it ends well below the cells' lowest transitions. The index is at 633 nm, from ε∞ in a finite field, with that spectrum's dispersion.", "check_against_measurements": {"summary": "Against measurements on dense films and bulk glasses of oxides and oxynitrides, this method's mean error, and its root-mean-square error in a change, were: density 1% low and 5% (45 cases); Young's modulus 18% low and 21% (29 cases); index 1% high and 3% (34 cases); dielectric constant κ 3% low and 37% (76 cases); Tauc gap 13% low and 23% (31 cases, and 1 with no value). Over amorphous materials of all sorts, they were 1% high and 2% for 50 bond lengths, and 1% high and 13% for 53 coordination numbers. No formation energy or thermal conductivity was compared.", "properties": {"density": {"bar": "met", "least_change_taken_as_resolved": "12%"}, "Young's modulus": {"bar": "missed, with an error in a change of 21% (23% among films), against a bar of 11% and 64% for predicting no change", "least_change_taken_as_resolved": "26%"}, "refractive index": {"bar": "missed, with an error in a change of 4.1% among films, against a bar of 3.5% and 19% for predicting no change", "least_change_taken_as_resolved": "7%"}, "dielectric constant κ": {"bar": "missed, with an error in a change of 37% (45% among films), against a bar of 15% and 90% for predicting no change", "least_change_taken_as_resolved": "57%"}, "Tauc gap": {"bar": "missed, with an error in a change of 23%, against a bar of 9% and 39% for predicting no change", "least_change_taken_as_resolved": "26%"}, "mean bond length": {"bar": "missed, with an error in a change of 2.7% among films, against a bar of 2% and 22% for predicting no change", "least_change_taken_as_resolved": "4%"}, "mean coordination number": {"bar": "missed, with an error in a change of 13% (15% among films), against a bar of 10% and 69% for predicting no change", "least_change_taken_as_resolved": "17%"}}}, "atoms_in_the_cell": {"Al": 14, "Hf": 19, "Lu": 4, "O": 65}, "density_g_per_cm3": 7.567, "youngs_modulus_gpa": 144.599, "mean_coordination": 5.757, "mean_bond_length_angstrom": 2.043, "formation_energy_ev_per_atom": -3.56, "bulk_modulus_gpa": 122.493, "shear_modulus_gpa": 55.476, "failures": [], "structure_from_the_learned_potential": {"cubic_cell_side_angstrom": 10.677, "positions_angstrom": {"Al": [[1.318, 3.531, 6.15], [1.898, 6.713, 5.708], [8.498, 0.379, 4.171], [8.773, 4.166, 8.464], [9.307, 8.471, 3.928], [4.527, 6.016, 1.739], [5.458, 10.057, 4.506], [7.581, 3.659, 0.671], [0.634, 3.213, 9.337], [0.383, 8.4, 7.834], [3.325, 2.457, 7.881], [6.161, 5.383, 9.579], [7.713, 6.935, 1.121], [9.491, 5.621, 2.703]], "Hf": [[3.137, 5.207, 8.126], [6.257, 2.145, 3.302], [0.076, 6.006, 10.324], [2.882, 10.073, 6.486], [8.8, 3.676, 4.921], [2.788, 8.263, 10.303], [4.902, 4.576, 5.184], [5.751, 9.207, 1.637], [1.998, 0.446, 0.87], [4.793, 10.623, 9.268], [8.974, 6.547, 6.641], [8.023, 8.406, 9.433], [5.196, 7.346, 7.208], [10.387, 2.454, 1.417], [8.111, 1.074, 9.411], [7.722, 9.636, 6.612], [1.624, 4.613, 2.889], [2.744, 1.551, 3.973], [4.205, 3.218, 0.558]], "Lu": [[9.855, 9.327, 1.322], [10.523, 0.956, 6.897], [6.439, 7.182, 4.056], [2.234, 8.404, 3.088]], "O": [[6.773, 9.814, 8.589], [4.059, 0.25, 5.027], [8.473, 9.769, 3.036], [1.549, 4.831, 9.419], [3.783, 3.616, 6.668], [6.167, 6.028, 5.737], [10.196, 3.897, 2.986], [1.007, 7.623, 9.311], [9.137, 10.191, 10.021], [9.311, 8.625, 7.815], [8.389, 4.522, 6.781], [8.331, 8.003, 5.301], [3.327, 7.316, 1.396], [1.76, 2.45, 2.246], [3.209, 4.596, 1.658], [1.716, 1.01, 5.602], [3.578, 6.949, 8.951], [9.236, 5.585, 4.594], [10.361, 2.864, 5.815], [4.839, 5.622, 3.492], [0.172, 8.53, 3.241], [8.403, 2.024, 3.589], [10.666, 0.555, 1.749], [5.314, 5.428, 8.103], [2.657, 10.606, 2.75], [3.75, 3.423, 9.291], [7.492, 8.901, 0.785], [9.528, 5.778, 8.616], [2.735, 10.217, 9.817], [2.44, 8.469, 5.372], [1.534, 2.644, 7.774], [6.121, 3.028, 1.531], [1.876, 6.244, 3.996], [8.144, 5.111, 1.53], [8.399, 0.744, 7.449], [8.547, 7.203, 2.772], [3.895, 0.893, 7.731], [6.172, 1.333, 9.754], [7.394, 4.065, 9.602], [8.52, 2.159, 0.588], [6.055, 7.107, 1.848], [4.449, 2.73, 3.871], [7.034, 6.767, 10.11], [10.245, 4.039, 10.662], [1.403, 9.089, 0.956], [4.787, 9.078, 10.631], [1.004, 1.933, 10.474], [6.94, 0.282, 5.069], [6.705, 3.572, 4.767], [3.665, 6.29, 6.272], [2.04, 3.53, 4.556], [5.921, 8.78, 5.77], [9.678, 2.643, 8.599], [1.105, 9.944, 7.513], [9.353, 7.424, 0.176], [3.886, 1.279, 0.525], [5.822, 0.267, 2.77], [0.259, 7.275, 6.448], [5.212, 5.062, 0.319], [0.347, 5.919, 1.731], [4.222, 9.109, 7.747], [7.265, 7.454, 7.626], [4.97, 8.681, 3.454], [9.49, 10.353, 5.427], [1.538, 5.167, 6.723]]}}, "structure_relaxed_by_dft": {"cubic_cell_side_angstrom": 10.653, "positions_angstrom": {"Al": [[1.314, 3.512, 6.129], [1.882, 6.681, 5.685], [8.45, 0.416, 4.169], [8.754, 4.144, 8.438], [9.416, 8.683, 4.143], [4.536, 5.962, 1.728], [5.428, 10.038, 4.477], [7.563, 3.647, 0.672], [0.633, 3.196, 9.33], [0.362, 8.364, 7.8], [3.314, 2.449, 7.847], [6.153, 5.364, 9.533], [7.697, 6.908, 1.122], [9.48, 5.667, 2.712]], "Hf": [[3.127, 5.179, 8.104], [6.234, 2.13, 3.323], [0.068, 5.984, 10.291], [2.883, 10.052, 6.483], [8.79, 3.685, 4.888], [2.79, 8.237, 10.253], [4.917, 4.585, 5.183], [5.705, 9.161, 1.626], [1.961, 0.416, 0.861], [4.763, 10.65, 9.28], [8.896, 6.522, 6.619], [7.991, 8.403, 9.43], [5.155, 7.328, 7.192], [10.344, 2.436, 1.432], [8.073, 1.063, 9.387], [7.654, 9.612, 6.626], [1.625, 4.604, 2.859], [2.724, 1.557, 3.964], [4.242, 3.173, 0.54]], "Lu": [[9.812, 9.235, 1.386], [10.51, 0.96, 6.914], [6.504, 7.183, 4.028], [2.299, 8.372, 3.08]], "O": [[6.768, 9.868, 8.607], [4.037, 0.256, 5.014], [8.446, 9.757, 3.074], [1.54, 4.808, 9.386], [3.749, 3.603, 6.628], [6.213, 6.032, 5.732], [10.175, 3.92, 2.999], [1.02, 7.576, 9.251], [9.117, 10.17, 10.011], [9.27, 8.608, 7.796], [8.368, 4.489, 6.758], [8.294, 8.003, 5.308], [3.354, 7.27, 1.362], [1.733, 2.436, 2.242], [3.23, 4.54, 1.644], [1.706, 1.019, 5.603], [3.611, 6.925, 8.9], [9.181, 5.609, 4.59], [10.335, 2.849, 5.787], [4.857, 5.586, 3.478], [0.227, 8.551, 3.311], [8.4, 2.037, 3.552], [10.632, 0.528, 1.738], [5.307, 5.386, 8.053], [2.665, 10.584, 2.731], [3.736, 3.409, 9.259], [7.458, 8.892, 0.792], [9.49, 5.764, 8.586], [2.694, 10.182, 9.771], [2.462, 8.427, 5.395], [1.521, 2.628, 7.761], [6.124, 3.001, 1.545], [1.886, 6.224, 3.973], [8.129, 5.098, 1.539], [8.381, 0.748, 7.4], [8.559, 7.237, 2.736], [3.89, 0.891, 7.711], [6.135, 1.411, 9.75], [7.387, 4.054, 9.578], [8.495, 2.141, 0.572], [6.037, 7.078, 1.834], [4.429, 2.723, 3.863], [7.004, 6.755, 10.084], [10.223, 4.023, 10.647], [1.407, 9.024, 0.957], [4.764, 9.064, 10.582], [0.99, 1.912, 10.457], [6.903, 0.323, 5.066], [6.702, 3.56, 4.762], [3.668, 6.248, 6.229], [2.021, 3.527, 4.532], [5.88, 8.788, 5.754], [9.656, 2.621, 8.584], [1.097, 9.901, 7.489], [9.322, 7.396, 0.142], [3.879, 1.232, 0.485], [5.81, 0.246, 2.766], [0.223, 7.262, 6.39], [5.224, 5.022, 0.303], [0.361, 5.927, 1.714], [4.211, 9.097, 7.754], [7.206, 7.502, 7.62], [4.922, 8.644, 3.451], [9.481, 10.262, 5.364], [1.521, 5.155, 6.701]]}}, "run_times": ["melt and quench on the learned potential PET-MAD-S 1.6 (with VASP's single points, to correct its pressure), 6 runs (97 to 102 atoms): 8,352 to 9,104 s each on 4 vCPUs (AMD EPYC).", "r²SCAN+rVV10 relaxation in VASP, 6 runs (97 to 102 atoms): 566 to 1,826 s each on 16 vCPUs (AMD EPYC, Intel Xeon).", "r²SCAN response to a field in VASP, 4 runs (97 to 102 atoms): 1,646 to 2,891 s each on 16 vCPUs (AMD EPYC).", "r²SCAN+rVV10 force constants in VASP, 4 runs (97 to 102 atoms): 819 to 982 s each on 16 vCPUs (AMD EPYC, Intel Xeon).", "r²SCAN+rVV10 elastic constants in VASP, 6 runs (97 to 102 atoms): 1,143 to 2,113 s each on 16 vCPUs (AMD EPYC).", "HSE06 levels in VASP, 4 runs (97 to 102 atoms): 305 to 455 s each on 16 vCPUs (AMD EPYC).", "r²SCAN optical spectrum in VASP, 4 runs (97 to 102 atoms): 741 to 1,181 s each on 16 vCPUs (AMD EPYC, Intel Xeon)."]}